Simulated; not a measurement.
{"formula": "Sc2TiZn", "space_group": "P4/mmm", "property": "magnetocrystalline anisotropy and orbital moments", "method": {"name": "r²SCAN with spin–orbit coupling, in the projected form, by second variation, summed by tetrahedra", "program": "dft", "known_error": "On 20 ferromagnetic metals in our tests, given their measured structures and orders, it had the measured easy direction for 16 and the anisotropy constant within a factor of two for 10, but another order can reverse its sign. r²SCAN has no unique form for spins that can tilt. On 60 random magnets with small cells, in the DFT code but with smearing, older PAW data and coarser k-meshes, the spin–orbit part in its multicollinear form, which we trust less, differed from the projected form's by a median of 21%, and had the other sign for 6. In the projected form, second variation came within 10% of self-consistent runs for 56 of the 58 of those that had both."}, "notes": ["In the calculated order, spins are opposed in all of the Ti–Ti pairs at 3.19 Å and in none at 4.51 Å. The real crystal's pattern can be another.", "The anisotropy is for 0 K, and includes the dipolar energy. We haven't tested the orbital moments against measurements.", "The remaining notes are on the crystal's structure and ground state.", "r²SCAN can give a metal moments that are too large, or that the real one lacks, and can choose the wrong order."], "caution": "Some of these results are doubtful; see the notes after them.", "structure": {"cell": {"a": 3.191, "c": 7.827}, "sites": [["Sc", "2g", 0, 0, 0.2654], ["Ti", "1c", 0.5, 0.5, 0], ["Zn", "1d", 0.5, 0.5, 0.5]], "relaxed_in": "r²SCAN", "starting_structure": "a calculated one from the Alexandria database"}, "values": {"anisotropy_constant_MJ_per_m3": 0.017, "anisotropy_energy_meV_per_magnetic_atom": 0.0082, "easy_axis": "c", "direction_is_clear_of_the_k_point_error": true, "orbital_moments_μB": {"spins along c": {"Ti": -0.012}, "spins along a": {"Ti": -0.015}}}, "ground_state": {"method": "r²SCAN", "program": "dft", "energy_above_hull_meV_per_atom": 68, "magnetic_order": "antiferromagnetic"}, "notes_on_the_results": {"notes": ["Spin–orbit coupling is added to the collinear state by second variation. In r²SCAN the spin moments within atomic spheres are Ti ±1.22, Zn ±0.04 μB.", "The easy axis is c. Spins at right angles to it, along a, cost 0.0082 meV per magnetic atom more, so K = 0.0165 MJ/m³, to within about 0.0005 from the k-points and how they are summed.", "In meV per magnetic atom, the energy along a less that along c is made of +0.0001 from spin–orbit coupling in second variation with smearing, +0.0000 from removing the smearing and +0.0082 from the dipolar fields between the atoms (without a sample's shape). Half the change in each element's spin–orbit energy is Sc +0.0023, Ti −0.0022, Zn −0.0001. That splits what two elements cause together equally between them, and would add up to the first part if second order were exact.", "Orbital moments are means over a site's atoms, projected on orthogonalised (Löwdin) atomic orbitals, in second variation, and positive where parallel to the atom's spin.", "The elements' parts nearly cancel, so second variation may be far off a self-consistent result.", "The dipolar part is summed over the spin density of the run without spin–orbit coupling. It leaves out each atom's field on itself, taking an atom to be all the points that lie nearest to it. With touching spheres as the atoms, it would be +0.0093 meV per magnetic atom, in place of +0.0082.", "In its projected form, r²SCAN sees the spin density only along the direction that is being tested, so a tilt of the spins away from that direction has no exchange field.", "By the DFT code's own check, second variation's spin–orbit part may be off even in sign, through terms of higher order in the coupling or too coarse a k-mesh.", "The finest k-mesh has 2,048 points. The directions' energies are summed on it by tetrahedra, which have no smearing but converge more slowly with the k-mesh. The density, the spin and orbital moments and the elements' shares have a Gaussian smearing of 0.1 eV. The PAW data and the cutoff, of 396 eV, are the defaults of the DFT code."]}, "run_times": {"this_property": ["r²SCAN single point (8 atoms, 256 k-points, spin-polarised): 16 s on 4 vCPUs (Intel Xeon).", "NumPy and SciPy, dipolar sum over the spin density: 4 s on 4 vCPUs (Intel Xeon).", "r²SCAN single point with force-theorem magnetic anisotropy, continued from the converged state (8 atoms, 256 k-points, 2,048-point k-mesh for the non-self-consistent bands, spin-polarised): 1.8 min on 4 vCPUs (Intel Xeon).", "Together these used 8.4 vCPU-minutes."]}}